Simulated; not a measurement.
{"formula": "Tl4CdI6", "space_group": "P4/mnc", "property": "band gap", "method": {"name": "HSE06, without phonons or spin–orbit coupling, but for the values that name the coupling", "program": "dft", "known_error": "In our tests on ten halides of Tl or Pb, HSE06 without spin–orbit coupling missed the measured gap by 0.3 eV on average, either way."}, "notes": ["The change that spin–orbit coupling makes to the gap is from HSE06 made self-consistent with it.", "HSE06's band edges weren't searched for again with the coupling, so its gap with that may really be narrower.", "In our tests on five halides of Tl or Pb, HSE06's gap with the coupling was 0.4 to 1.0 eV narrower than the measured one."], "caution": "The crystal's structure or ground state is in some doubt; see the notes after the results.", "structure": {"cell": {"a": 9.102, "c": 9.706}, "sites": [["Tl", "8g", 0.1457, 0.6457, 0.25], ["Cd", "2a", 0, 0, 0], ["I", "4e", 0, 0, 0.2933], ["I", "8h", 0.1417, 0.3122, 0]], "relaxed_in": "r²SCAN+rVV10", "starting_structure": "a measured one from the Crystallography Open Database"}, "values": {"band_gap_eV": 2.61, "gap_type": "direct", "valence_top_at": "Γ", "conduction_bottom_at": "Γ", "least_direct_gap_eV": 2.61, "band_gap_with_spin_orbit_eV": 2.23, "least_direct_gap_with_spin_orbit_eV": 2.23}, "measured": ["The measured optical gap is 2.8 eV, at an unstated temperature, taken here to be of the form with space group P4/mnc (Wang et al., Crystal Growth & Design, 2014).", "A measured optical gap includes the effect of vibrations, which usually narrow it, by as much as 1 eV in the widest gaps. The exciton's binding lowers it too, and only some calculations include that. It can lie above a calculated one where the gap is indirect or forbidden, or where it is read from a Tauc plot, which depends on the kind of transition that is assumed.", "Measured: band gap 2.8 eV.", "Measured: band gap 2.8 eV (direct)."], "ground_state": {"method": "r²SCAN+rVV10", "program": "dft", "energy_above_hull_meV_per_atom": 0, "band_gap_eV": 2.32, "band_gap_with_spin_orbit_eV": 1.94, "magnetic_order": "none"}, "notes_on_the_results": {"notes": ["The remaining notes are on the crystal's structure and ground state.", "The ground state's band edges weren't searched for again with spin–orbit coupling, so its gap with that may be too wide."]}, "run_times": {"this_property": ["HSE06 single point with band energies (22 atoms, 3×3×3 k-mesh, bands at 5 k-points): 2.1 min on 32 vCPUs (Intel Xeon).", "HSE06 single point (22 atoms, 4 k-points): 17 s on 16 vCPUs (AMD EPYC).", "HSE06+SOC single point (22 atoms, 4 k-points): 56 s on 32 vCPUs (AMD EPYC).", "Together these used 1.7 vCPU-hours."]}}